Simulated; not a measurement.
{"formula": "Y4PdAl", "space_group": "C2/c", "property": "Bader charges", "method": {"name": "r²SCAN, with Bader's analysis of the density", "program": "our DFT code", "known_error": "In our tests on over 100 crystals, our DFT code's and VASP's mean charges of an element differed by 0.01 e in the median, and by about 0.3 e at most, in perchlorates, where our DFT code's match a calculation with all the electrons."}, "notes": ["A Bader charge is not an oxidation state: in a salt it's usually smaller, and in an alloy it also counts how the atoms share the space.", "Our own script averages the atoms' charges, and gives any maximum of the density on a bond between two like atoms of a non-metal or metalloid to those atoms.", "Electrons between the atoms, as in an electride, count as an atom's unless the density has a maximum there."], "caution": "The crystal's structure or ground state is in some doubt; see the notes after the results.", "values": {"mean_charges_e": {"Y": 1.16, "Pd": -2.16, "Al": -2.48}, "mean_basin_volumes_Å3": {"Y": 22.7, "Pd": 31.7, "Al": 42.3}}, "structure": {"cell": {"a": 8.935, "b": 13.745, "c": 6.152, "beta": 119.31}, "sites": [["Y", "8f", 0.1224, 0.185, 0.0885], ["Y", "8f", 0.2096, 0.4324, 0.3062], ["Pd", "4e", 0, 0.0029, 0.25], ["Al", "4e", 0, 0.6274, 0.25]], "relaxed_in": "r²SCAN", "starting_structure": "a calculated one from the Alexandria database"}, "ground_state": {"method": "r²SCAN", "program": "our DFT code", "energy_above_hull_meV_per_atom": 109, "magnetic_order": "ferromagnetic", "kind_of_order_is_decided_in_this_method": false}, "notes_on_the_results": {"notes": ["The remaining notes are on the crystal's structure and ground state.", "The crystal lies 109 meV per atom above another structure of this formula, one built by analogy with a form of Y₄PdAg, in space group F-43m.", "The magnetic order is undecided, since the lowest states are too close to rank with confidence. DFT often gives a metal weak moments that the real one lacks, so this one's may not be real."]}, "run_times": {"this_property": ["Our DFT code, r²SCAN single point with Bader charges (12 atoms, 288 k-points, spin-polarised): 50 s on 16 vCPUs (AMD EPYC)."]}}